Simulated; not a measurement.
{"formula": "Ba2BiAs", "space_group": "Cmcm", "property": "relaxed structure and formation energy", "method": {"name": "r²SCAN+rVV10", "program": "dft"}, "notes": ["A learned potential took the relaxation's first steps, and DFT finished it. No distortion of lower symmetry was looked for, except any that an order of spins or orbitals brings, so the crystal may be unstable against one.", "The values with spin–orbit coupling rest on a further run, with no atom moved. All the others leave it out.", "The hull is built from a list of measured and predicted phases of these elements, in the same method. Most of those were relaxed by a learned potential and then loosely by DFT, which in a few left the potential's cell as it was.", "Without spin–orbit coupling, which lowers free atoms of Tl, Pb, Bi and Po, the cohesive energy is too high.", "The formation energy is relative to bcc Ba, rhombohedral Bi and grey As.", "Our list of phases has no other structure of this formula, so none was compared."], "caution": "Some of these results are doubtful; see the notes after them.", "values": {"formation_energy_eV_per_atom": -1.133, "energy_above_hull_meV_per_atom": 76, "cohesive_energy_eV_per_atom": 3.65, "band_gap_eV": 0.0, "states_at_fermi_level_per_eV_per_atom": 0.13, "unenhanced_sommerfeld_coefficient_mJ_per_K2_per_mol_of_atoms": 0.31, "density_g_per_cm3": 6.23, "volume_Å3_per_atom": 37.24, "magnetic_order": "none", "formation_energy_with_spin_orbit_eV_per_atom": -1.139, "band_gap_with_spin_orbit_eV": 0.0, "states_at_fermi_level_with_spin_orbit_per_eV_per_atom": 0.08, "dimensions_of_bonding": 3, "is_polar": false, "nearest_neighbours_Å": {"Bi–As": 2.81, "Ba–As": 3.35}, "neighbours": {"Ba": "3 As (2 at 3.35 and 1 at 3.36 Å) [BaAs₃, with angles of 90 and 102°]", "Bi": "1 As at 2.81 Å", "As": "1 Bi at 2.81 Å and 6 Ba (4 at 3.35 and 2 at 3.36 Å)"}, "shortest_distances_of_other_pairs_Å": {"Ba–Ba": 3.63, "Ba–Bi": 3.68}, "lowest_mixture_of_other_formulas": [{"formula": "Ba5As4", "space_group": "Cmce", "share_of_atoms": 0.562, "formation_energy_eV_per_atom": -1.375, "structure_is_by_analogy": true}, {"formula": "Ba2Bi3", "space_group": "Immm", "share_of_atoms": 0.337, "formation_energy_eV_per_atom": -0.952, "structure_is_from": "the Materials Project"}, {"formula": "Ba11Bi10", "space_group": "Immm", "share_of_atoms": 0.101, "formation_energy_eV_per_atom": -1.142, "structure_is_by_analogy": true}], "energy_above_that_mixture_meV_per_atom": 76}, "structure": {"cell": {"a": 4.752, "b": 14.203, "c": 8.828}, "sites": [["Ba", "8f", 0, 0.1276, 0.0067], ["Bi", "4c", 0, 0.5001, 0.25], ["As", "4c", 0, 0.6978, 0.25]], "relaxed_in": "r²SCAN+rVV10", "before_relaxation": {"source": "a calculated one from the Alexandria database", "space_group": "Cmcm", "cell": {"a": 4.891, "b": 14.812, "c": 8.607}, "sites": [["Ba", "8f", 0, 0.1318, 0.0049], ["Bi", "4c", 0, 0.4988, 0.25], ["As", "4c", 0, 0.694, 0.25]]}}, "notes_on_the_results": {"notes": ["The states at the Fermi level are averaged over about 0.1 eV. Its bands overlap so little that this average may be what gives it most of them, so they and the Sommerfeld coefficient are only rough.", "Through its 3 As, Ba shares edges with 3 Ba, and corners with 9 Ba (Ba–As–Ba 85 to 145°). That count leaves out Bi.", "The strongest bonds, judged by their lengths, form a three-dimensional network only if contacts that aren't among the listed neighbours are counted too, of which the shortest is Ba–Bi at 3.75 Å.", "No moments survive from a start with parallel spins.", "It has no gap, as the valence and conduction bands overlap, by at least 0.16 eV.", "With spin–orbit coupling any gap is at most 0.04 eV.", "Its bands, in r²SCAN+rVV10, touch or overlap only slightly, and that functional can close a real gap."], "on_the_method": {"known_error": "On compounds with a large volume per atom in our tests, it missed measured formation enthalpies by 0.06 eV per atom and volumes by 1.7% on average. Its competing phases and elements may have used any of our builds. Put on one zero, their energies agreed within 0.13 meV per atom in nine of ten, but about one magnetic run in fifty ended in another state."}}, "run_times": {"relaxation_and_ground_state": ["The learned potential PET-MAD, first guess at the structure, which DFT may not use (8 atoms): 10 s on 4 vCPUs (AMD EPYC).", "r²SCAN+rVV10 single point, 3 runs (8 atoms): from 6 s (120 k-points, light settings) to 19 s (120 k-points, spin-polarised, light settings) on 4 vCPUs, summing to 40 s.", "r²SCAN+rVV10 relaxation, 2 runs (8 atoms): 13 s (144 k-points, 7 steps) and 19 s (288 k-points, 4 steps) on 16 vCPUs (AMD EPYC).", "r²SCAN+rVV10 single point with band energies, 2 runs (8 atoms, 144 k-points): 15 s (bands at 166 k-points) and 19 s (bands at 406 k-points) on 16 vCPUs (AMD EPYC).", "r²SCAN+rVV10 single point with band energies, 2 runs (8 atoms, 144 k-points): 23 s (bands at 21 k-points) and 26 s (bands at 17 k-points) on 4 vCPUs (Intel Xeon).", "r²SCAN+rVV10 single point with density of states (8 atoms, 72 k-points, 576-point k-mesh for the density of states): 17 s on 16 vCPUs (AMD EPYC).", "r²SCAN+rVV10+SOC single point with density of states (8 atoms, 72 k-points, 576-point k-mesh for the density of states): 1.8 min on 16 vCPUs (AMD EPYC).", "r²SCAN+rVV10+SOC single point with band energies (8 atoms, 72 k-points, bands at 14 k-points): 11 s on 16 vCPUs (AMD EPYC).", "Together these used 60 vCPU-minutes."]}}